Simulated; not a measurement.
{"formula": "AgSc2PuO8", "space_group": "C2/m", "property": "magnetic ground state among collinear orders", "method": {"name": "r²SCAN", "program": "dft", "known_error": "On compounds of Ce, Yb and the actinides in our tests, it told rightly whether a magnet has a net moment or is an antiferromagnet in 29 of 41, and gave moments to 30 of 43 that have no magnetic order."}, "notes": ["The moments are spins alone, and a site's is that within a sphere whose radius is about 0.4 of its atom's shortest bond.", "A label such as O2 counts that element's sites, in the structure's order.", "The values with spin–orbit coupling rest on a further run, with no atom moved and the spins started along c. All the others leave it out. A small change in an actinide's spin doesn't show that the coupling matters little.", "A partly filled 5f shell has several states in r²SCAN, and a calculation can end in one that is up to 0.1 eV per atom above the lowest, with another gap and another ranking of the magnetic orders.", "The moments on plutonium are the spins alone, without the orbital moment, which opposes the spin and is usually as large or larger. The real moments on plutonium, and their order, may be quite different, or they may vanish.", "r²SCAN puts the filled 5f levels of plutonium too high and the empty ones too low, so the real gap may be much wider than r²SCAN's, as it was by 1.5 to 2 eV in our tests of three dioxides."], "caution": "Some of these results are doubtful; see the notes after them.", "structure": {"cell": {"a": 7.04, "b": 6.59, "c": 6.639, "beta": 96.28}, "sites": [["Ag", "2a", 0, 0, 0], ["Sc", "4i", 0.4739, 0, 0.234], ["Pu", "2c", 0, 0, 0.5], ["O", "4g", 0, 0.3049, 0], ["O", "4h", 0, 0.3001, 0.5], ["O", "4i", 0.1824, 0, 0.2508], ["O", "4i", 0.2122, 0, 0.6888]], "relaxed_in": "r²SCAN", "starting_structure": "a calculated one from the Alexandria database"}, "values": {"magnetic_order": "antiferromagnetic", "kind_of_order_is_decided_in_this_method": true, "net_moment_μB_per_formula_unit": 0.0, "site_moments_μB": {"Pu": [1.03, -1.03], "O2": [0.06, -0.06], "O3": [0.04, -0.04], "O4": [0.05, -0.05]}, "with_spin_orbit": {"sizes_of_spin_moments_μB": {"Pu": 0.94}}, "without_it_on_the_same_k_points": {"sizes_of_spin_moments_μB": {"Pu": 1.03}}, "list_of_orders": [{"order": "the ground state's order (spins opposed in half of the Pu–Pu pairs at 4.82 Å, all at 6.59 Å and none at 6.64 Å)", "energy_meV_per_magnetic_atom": -2.1}, {"order": "spins opposed in half of the Pu–Pu pairs at 4.82 Å, all at 6.59 Å and all at 6.64 Å", "energy_meV_per_magnetic_atom": -2.1}, {"order": "parallel spins", "energy_meV_per_magnetic_atom": 0}, {"order": "spins opposed in none of the Pu–Pu pairs at 4.82 Å, none at 6.59 Å and all at 6.64 Å", "energy_meV_per_magnetic_atom": 0.1}, {"order": "spins opposed in all of the Pu–Pu pairs at 4.82 Å, none at 6.59 Å and none at 6.64 Å", "energy_meV_per_magnetic_atom": 0.1}]}, "ground_state": {"method": "r²SCAN", "program": "dft", "energy_above_hull_meV_per_atom": 90}, "notes_on_the_results": {"notes": ["By their coarse meshes of k-points, the list's energies can be several meV off.", "Spins are opposed in half of the Pu–Pu pairs at 4.82 Å and in all at 6.59 Å. The spins form alternating (110) layers, 4.8 Å apart.", "This is the lowest state found from seven collinear starts. The list's distances and energies, per Pu, are from rougher runs with fewer k-points, on the structure relaxed from parallel spins. With the full k-points, and relaxed only where that promised a gain, this state lies 2.1 meV per Pu below parallel spins. Relaxing this order promised next to no gain, so its structure is the one to which the parallel start relaxed. The list leaves out further states, from +0.2 up."]}}